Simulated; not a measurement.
{"material": "amorphous SiO₂/largely crystalline HfO₂ with an oxide layer of 50% Nd and 50% W", "family": "dipole layers between amorphous silica and largely crystalline hafnia", "design": {"dopant": "W", "codopant": "Nd", "share": 50}, "added_cations_1e14_per_cm2": {"Nd": 3.63, "W": 3.63}, "method": "Learned potentials made this structure. NEP89 quenched the two films, and PET-MAD relaxed them, and then, with every mass set to 25 u, melted the middle of the stack at 5000 K, held it at 3200 K for 4.5 ps, cooled it to 1400 K in 9 ps and then to 100 K, and relaxed it. r²SCAN in our DFT code at 500 eV (PAW, Γ point, dipole correction) then relaxed it for up to 12 steps, towards 0.12 eV/Å. Atoms tagged 0 stayed where the potentials put them, and those tagged 2 moved as one body. The undoped stacks' and crystalline oxides' values were calculated beforehand in our DFT code, with the same PAW files. A threshold shift is the vacuum step of a blank, which is the same stack with a layer of HfO₂, less this stack's. The learned potential is poor for open 4f shells, so it melted La in place of Nd, and only the DFT relaxation tells the two apart. There Nd is trivalent, with its 4f electrons held in the core, so their levels are left out of the gap.", "check_against_measurements": "This method missed its check: for six elements, differences between mean shifts were 0.32 V off, where 0.25 was allowed and predicting no change gives 0.44. That supports a large change's direction, and not its size. The other quantities are unchecked. No measured shift was compared for Nd. No measured shift was compared for W.", "limits": "There is no silicon channel, gate metal or fixed charge, and the layer was put at the interface by hand. The potentials have no explicit long-range electrostatics. PET-MAD's energies favour large dipoles more than r²SCAN's do, so it probably exaggerates differences between layers. The slab's free faces can set its gap. The melt's height is fixed by an assumed volume for each oxide, which the added thickness mostly repeats.", "note": "This is one small glass. Its step scatters from glass to glass by 0.6 to 1.2 V, depending on the layer, so only the mean of many is a prediction. A state's shares are as our DFT code divides it among the atoms, and another division would give other shares.", "caution": "Some of these results are doubtful; see the notes after them.", "zero_of_the_shifts": "The blank only adds HfO₂ to HfO₂, which should shift nothing, yet its vacuum step lies 0.26 ± 0.05 V from that of the stack with no layer, for an unknown cause. So the zero of these shifts is unsure by about that much, and those from the blank were mostly more negative than the measured ones.", "threshold_shift_of_all_cells_V": {"mean": -0.322, "standard_error": 0.081, "cells": 128, "mean_from_the_stack_with_no_layer": -0.058}, "r2SCAN": {"vacuum_step_hafnia_less_silica_eV": -1.1, "slab_gap_eV": 3.179, "highest_filled_state_shares": {"Si": 0.0, "O": 0.94, "Hf": 0.02, "W": 0.01, "Nd": 0.03}, "lowest_empty_state_shares": {"Si": 0.0, "O": 0.38, "Hf": 0.03, "W": 0.58, "Nd": 0.01}, "threshold_shift_V": -0.766, "largest_force_left_eV_per_angstrom": 0.972, "dopants": {"Nd": {"effective_coordination_number": 5.65, "oxygen_bond_angstrom": 2.421, "share_of_its_oxygens_on_Si": 0.2, "share_of_its_oxygens_on_Hf": 0.55}, "W": {"effective_coordination_number": 4.41, "oxygen_bond_angstrom": 1.827, "share_of_its_oxygens_on_Si": 0.12, "share_of_its_oxygens_on_Hf": 0.35}}, "Si_O_Si_bridges": 46, "oxygens_on_one_Si": 4, "O_O_bonds": 0}, "structure_from_the_learned_potentials": {"cell_angstrom": [10.5, 10.5, 30.0], "elements": "Si O O O O Si O Si O O O O O O O O Si O O O O Si Si O Si Si Si Si O O O O O O O O O Si O O O Si Si O O O Si O Si Si Si Si O O Si O O O O O O O Si Si O O Si Si O Si O O O O O O O Hf O O O O O O Hf Hf Hf Hf Hf Hf Hf O O Hf Hf Hf Hf Hf Hf Hf Hf Hf Hf O O O O O Hf O O O Hf O O Hf O O O O O O O O O O O O O Hf O O Hf O O O O O Hf O O O O O O O O O W Nd W Nd Nd O O O O O W O O O O O O W O O O Nd", "tags": "00000110011001011111111110001000100000011011111001110100100101001111111022111212111212111222212111111221221221112122111222122212221122221112211211111111111111111111111111", "positions_angstrom": [[9.438, 1.567, 7.305], [3.667, 6.087, 7.464], [10.252, 8.343, 5.685], [7.912, 2.169, 7.458], [0.241, 3.894, 8.586], [1.681, 0.566, 11.081], [4.288, 3.202, 13.13], [0.986, 3.529, 7.213], [6.335, 0.138, 7.219], [7.092, 0.918, 19.029], [5.971, 0.109, 11.112], [3.45, 8.221, 8.988], [4.907, 9.695, 5.328], [9.284, 3.595, 10.382], [9.073, 8.654, 8.184], [4.234, 4.668, 15.895], [0.672, 8.379, 11.854], [5.672, 6.017, 12.196], [0.268, 8.201, 10.267], [5.058, 10.057, 13.543], [4.763, 8.326, 11.538], [4.774, 6.769, 11.076], [5.871, 2.974, 13.07], [2.716, 1.659, 11.71], [10.088, 4.865, 9.654], [6.342, 1.71, 7.575], [2.511, 9.424, 8.398], [1.383, 8.343, 5.888], [9.763, 8.502, 12.68], [2.467, 2.821, 7.335], [5.47, 8.047, 7.268], [5.261, 2.635, 6.759], [7.115, 8.82, 12.745], [9.355, 0.16, 6.524], [1.267, 4.969, 6.539], [10.402, 2.577, 6.449], [9.43, 6.233, 8.925], [3.481, 10.419, 5.739], [10.253, 1.352, 8.699], [2.064, 10.432, 9.611], [5.346, 6.615, 9.549], [2.72, 5.62, 6.218], [2.703, 2.85, 12.888], [6.652, 6.453, 14.822], [5.96, 1.857, 9.142], [3.324, 6.081, 11.021], [6.794, 5.812, 13.335], [7.583, 8.795, 5.939], [6.082, 9.27, 6.404], [6.631, 1.477, 10.553], [5.71, 9.448, 12.189], [9.408, 7.765, 9.463], [2.229, 6.995, 5.454], [0.27, 1.392, 11.128], [9.071, 9.065, 6.595], [2.196, 9.582, 5.169], [6.349, 2.699, 11.562], [1.453, 8.596, 7.494], [3.56, 4.339, 5.551], [8.226, 7.932, 10.568], [3.37, 10.364, 7.38], [1.527, 9.734, 12.03], [4.518, 7.212, 8.277], [3.714, 2.834, 6.238], [8.226, 1.226, 10.409], [1.425, 7.063, 12.449], [1.903, 5.697, 11.671], [8.334, 7.926, 12.183], [2.052, 4.298, 12.432], [9.641, 1.968, 10.134], [0.721, 5.469, 10.603], [3.457, 1.497, 5.308], [0.229, 9.734, 22.804], [3.734, 1.96, 23.012], [7.304, 3.49, 19.057], [9.459, 4.987, 15.567], [5.517, 8.681, 21.091], [7.232, 0.488, 24.393], [5.474, 3.582, 21.083], [7.228, 9.734, 22.806], [5.499, 9.215, 16.075], [2.45, 7.606, 17.163], [1.588, 5.68, 20.353], [5.48, 6.895, 24.824], [7.385, 4.529, 20.761], [3.732, 0.486, 24.392], [8.878, 2.056, 18.857], [7.322, 10.041, 20.557], [1.968, 7.463, 19.342], [1.98, 8.325, 23.289], [8.981, 3.078, 23.308], [8.979, 4.452, 24.778], [1.982, 1.638, 24.828], [8.667, 7.206, 19.411], [5.481, 8.325, 23.288], [0.498, 10.064, 20.69], [6.756, 7.67, 16.358], [5.524, 2.131, 19.432], [5.359, 7.557, 19.33], [3.399, 4.654, 20.78], [3.826, 10.205, 20.69], [7.23, 5.744, 24.403], [3.73, 5.745, 24.402], [3.868, 6.39, 19.928], [8.98, 6.894, 24.824], [5.479, 9.699, 24.756], [0.492, 9.443, 15.941], [1.978, 4.452, 24.777], [5.482, 3.077, 23.309], [7.148, 8.679, 18.933], [3.718, 8.826, 19.116], [1.877, 8.424, 21.148], [0.23, 5.744, 24.402], [1.959, 3.33, 21.257], [3.728, 4.485, 22.823], [0.231, 0.488, 24.392], [9.222, 0.539, 20.368], [5.566, 0.759, 21.014], [9.599, 0.431, 17.654], [0.229, 4.486, 22.822], [5.48, 4.453, 24.777], [7.231, 4.486, 22.822], [6.331, 1.794, 14.054], [0.231, 1.963, 23.013], [8.983, 9.697, 24.757], [1.979, 6.894, 24.822], [2.071, 0.625, 20.985], [3.731, 7.208, 23.007], [0.23, 7.208, 23.005], [8.981, 8.324, 23.289], [9.162, 5.616, 20.514], [6.769, 6.253, 19.988], [1.982, 3.077, 23.308], [8.982, 1.637, 24.83], [7.23, 7.208, 23.006], [7.232, 1.962, 23.014], [8.921, 3.175, 21.185], [3.98, 7.317, 14.791], [0.212, 4.218, 20.64], [5.483, 1.637, 24.831], [1.982, 9.699, 24.757], [2.367, 2.328, 16.969], [8.909, 8.532, 20.993], [3.726, 9.733, 22.804], [4.037, 0.848, 18.939], [6.768, 4.221, 13.678], [0.047, 3.159, 19.007], [7.406, 0.427, 15.899], [3.27, 6.352, 16.016], [2.76, 10.186, 17.301], [3.577, 3.568, 17.349], [7.343, 4.283, 16.488], [10.332, 6.985, 16.197], [3.777, 3.471, 19.218], [5.343, 2.95, 17.407], [5.206, 6.837, 17.384], [1.894, 2.43, 14.177], [8.184, 6.403, 12.735], [9.406, 10.34, 15.995], [8.522, 8.645, 15.764], [8.775, 2.741, 16.949], [1.762, 5.805, 15.237], [0.014, 7.132, 18.595], [4.4, 1.056, 15.896], [2.556, 5.04, 17.673], [5.758, 0.303, 15.13], [9.781, 1.103, 14.828], [8.066, 6.548, 17.465], [1.181, 9.458, 18.903], [0.321, 3.18, 15.673]]}, "structure_after_r2SCAN": {"cell_angstrom": [10.5, 10.5, 30.0], "elements": "Si O O O O Si O Si O O O O O O O O Si O O O O Si Si O Si Si Si Si O O O O O O O O O Si O O O Si Si O O O Si O Si Si Si Si O O Si O O O O O O O Si Si O O Si Si O Si O O O O O O O Hf O O O O O O Hf Hf Hf Hf Hf Hf Hf O O Hf Hf Hf Hf Hf Hf Hf Hf Hf Hf O O O O O Hf O O O Hf O O Hf O O O O O O O O O O O O O Hf O O Hf O O O O O Hf O O O O O O O O O W Nd W Nd Nd O O O O O W O O O O O O W O O O Nd", "tags": "00000110011001011111111110001000100000011011111001110100100101001111111022111212111212111222212111111221221221112122111222122212221122221112211211111111111111111111111111", "positions_angstrom": [[9.438, 1.567, 7.305], [3.667, 6.087, 7.464], [10.252, 8.343, 5.685], [7.912, 2.169, 7.458], [0.241, 3.894, 8.586], [1.586, 0.505, 11.075], [4.179, 3.043, 13.103], [0.986, 3.529, 7.213], [6.335, 0.138, 7.219], [6.803, 0.329, 18.809], [6.011, -0.277, 10.748], [3.45, 8.221, 8.988], [4.907, 9.695, 5.328], [9.186, 3.539, 10.308], [9.073, 8.654, 8.184], [4.008, 4.206, 15.759], [0.605, 8.307, 11.877], [5.555, 5.805, 12.117], [0.216, 8.169, 10.288], [5.042, 10.181, 13.211], [4.66, 8.15, 11.564], [4.677, 6.619, 11.035], [5.73, 2.678, 13.151], [2.652, 1.604, 11.608], [10.019, 4.83, 9.643], [6.342, 1.71, 7.575], [2.511, 9.424, 8.398], [1.383, 8.343, 5.888], [9.68, 8.329, 12.697], [2.467, 2.821, 7.335], [5.47, 8.047, 7.268], [5.261, 2.635, 6.759], [7.026, 8.698, 12.707], [9.355, 0.16, 6.524], [1.267, 4.969, 6.539], [10.402, 2.577, 6.449], [9.43, 6.233, 8.925], [3.481, 10.419, 5.739], [10.253, 1.352, 8.699], [1.997, 10.381, 9.609], [5.317, 6.552, 9.528], [2.72, 5.62, 6.218], [2.595, 2.745, 12.825], [6.458, 6.034, 14.786], [5.95, 1.834, 9.145], [3.212, 5.975, 10.896], [6.669, 5.561, 13.257], [7.583, 8.795, 5.939], [6.082, 9.27, 6.404], [6.59, 1.208, 10.485], [5.667, 9.304, 12.018], [9.372, 7.75, 9.468], [2.229, 6.995, 5.454], [0.181, 1.343, 11.137], [9.071, 9.065, 6.595], [2.196, 9.582, 5.169], [6.23, 2.108, 11.748], [1.453, 8.596, 7.494], [3.56, 4.339, 5.551], [8.175, 7.848, 10.559], [3.37, 10.364, 7.38], [1.413, 9.693, 12.048], [4.518, 7.212, 8.277], [3.714, 2.834, 6.238], [8.196, 1.11, 10.341], [1.416, 7.013, 12.438], [1.835, 5.623, 11.664], [8.244, 7.778, 12.176], [2.029, 4.231, 12.415], [9.578, 1.92, 10.118], [0.57, 5.397, 10.693], [3.457, 1.497, 5.308], [-0.068, 9.129, 22.618], [3.436, 1.355, 22.826], [7.012, 2.912, 18.882], [9.192, 4.459, 15.369], [5.245, 8.116, 20.895], [6.935, -0.117, 24.206], [5.184, 2.986, 20.9], [6.931, 9.129, 22.619], [5.422, 8.628, 15.399], [2.181, 7.128, 16.999], [1.306, 5.079, 20.165], [5.183, 6.29, 24.637], [7.093, 3.946, 20.574], [3.434, -0.118, 24.205], [8.575, 1.518, 18.637], [7.044, 9.467, 20.331], [1.68, 6.867, 19.161], [1.683, 7.72, 23.102], [8.684, 2.474, 23.122], [8.682, 3.848, 24.591], [1.684, 1.033, 24.642], [8.386, 6.591, 19.211], [5.184, 7.72, 23.102], [0.194, 9.478, 20.518], [6.547, 7.272, 16.327], [5.234, 1.557, 19.242], [5.044, 6.978, 19.18], [3.103, 4.052, 20.598], [3.55, 9.644, 20.525], [6.932, 5.14, 24.216], [3.433, 5.14, 24.216], [3.592, 5.807, 19.79], [8.682, 6.289, 24.637], [5.182, 9.094, 24.569], [0.366, 8.95, 15.749], [1.681, 3.848, 24.591], [5.184, 2.472, 23.123], [6.839, 8.085, 18.633], [3.411, 8.27, 18.964], [1.547, 7.81, 20.966], [-0.067, 5.139, 24.215], [1.661, 2.737, 21.076], [3.431, 3.88, 22.637], [-0.066, -0.117, 24.205], [8.918, -0.037, 20.174], [5.305, 0.192, 20.832], [9.417, -0.097, 17.47], [-0.068, 3.881, 22.635], [5.183, 3.848, 24.59], [6.934, 3.882, 22.636], [6.065, 1.778, 14.448], [-0.066, 1.358, 22.826], [8.686, 9.092, 24.57], [1.682, 6.289, 24.635], [1.776, 0.024, 20.814], [3.433, 6.603, 22.82], [-0.068, 6.603, 22.818], [8.684, 7.719, 23.102], [8.873, 5.025, 20.324], [6.487, 5.684, 19.797], [1.685, 2.472, 23.122], [8.684, 1.032, 24.644], [6.933, 6.603, 22.819], [6.935, 1.358, 22.828], [8.63, 2.595, 21.004], [3.594, 6.766, 14.546], [-0.076, 3.629, 20.457], [5.186, 1.032, 24.644], [1.684, 9.095, 24.57], [2.088, 1.847, 16.767], [8.59, 7.946, 20.774], [3.428, 9.128, 22.617], [3.729, 0.282, 18.797], [6.72, 3.952, 13.481], [-0.24, 2.594, 18.808], [7.222, -0.08, 15.782], [2.998, 5.858, 15.858], [2.398, 9.641, 17.223], [3.322, 3.069, 17.18], [7.087, 3.775, 16.193], [10.038, 6.415, 16.068], [3.474, 2.862, 19.045], [5.072, 2.451, 17.248], [4.882, 6.463, 17.185], [1.711, 2.238, 14.028], [8.045, 6.25, 12.708], [9.281, 9.811, 15.813], [8.371, 8.127, 15.643], [8.502, 2.211, 16.755], [1.45, 5.24, 15.197], [-0.256, 6.512, 18.401], [4.185, 0.356, 15.957], [2.375, 4.563, 17.583], [5.592, -0.09, 15.003], [9.605, 0.618, 14.68], [7.831, 5.934, 17.28], [0.844, 8.86, 18.737], [0.053, 2.69, 15.531]]}, "notes_on_the_results": {"known_limit": "Where our DFT code holds a lanthanide's 4f shell in the core, it uses pslibrary's PAW files with an added f projector. That projector was set by agreement with VASP, so a repeat in VASP isn't wholly independent. "}, "run_times": ["melt and quench of 2 cells with the learned potential PET-MAD, 64 runs (170 atoms): 2,180 to 5,684 s each on 4 vCPUs (AMD EPYC, Intel Xeon).", "r²SCAN relaxation in our DFT code, 128 runs (170 atoms): 143 to 1,262 s each on 16 vCPUs (AMD EPYC, Intel Xeon).", "HSE06 single point in our DFT code, 4 runs (170 atoms): 430 to 771 s each on 16 vCPUs (AMD EPYC, Intel Xeon)."]}